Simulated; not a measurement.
{"formula": "RbNdO2", "space_group": "R-3m", "property": "Seebeck coefficient against doping and temperature", "of": {"carriers": "holes"}, "method": {"name": "Boltzmann equation at a constant relaxation time, on r²SCAN's bands with spin–orbit coupling", "program": "VASP 6.6.1 and BoltzTraP2 26.3.1", "known_error": "In our only tests with gaps over 1 eV in r²SCAN, on three oxides and TiCoSb, whose gaps reach 2.2 eV, it fell short of all 14 measured coefficients, typically by a third."}, "notes": ["The bands are VASP's, with its own PAW files, since our DFT code can't give spin–orbit coupling with the PAW files that we made to hold 4f in the core. So their gap without the coupling can differ from the ground state's.", "BoltzTraP2 interpolated the bands from 204 k-points that symmetry leaves distinct, and misses further points near the edges by about 1 meV.", "Each mass is that of one parabolic band with as many holes and the same conductivity or Seebeck coefficient.", "The values without an axis are for grains of all orientations side by side.", "While one sign of carrier conducts, the coefficient depends on how the relaxation time changes with energy, and not on its length. The second set of values has scattering in proportion to the density of states, which in doped crystals missed measurements by more, nearly always falling short, and sometimes had the wrong sign.", "Doping only moves the Fermi level in the static crystal's bands, which is crude at 10²¹ per cm³. Phonon drag and polarons are left out, and whether the crystal can be so doped or so heated isn't calculated.", "The remaining notes are on the crystal's structure and ground state.", "Nd is calculated as trivalent, with its 4f electrons held in the core, so their moment and levels are left out. Its PAW file is pslibrary's, regenerated with an added f projector that was set by agreement with VASP.", "The gap in r²SCAN is usually too narrow, but the 4f levels that are left out, above all Pr's and Tb's, can really lie inside a wide gap, and make the real one narrower still."], "caution": "Some of these results are doubtful; see the notes after them.", "structure": {"cell": {"a": 3.647, "c": 19.679}, "sites": [["Rb", "3a", 0, 0, 0], ["Nd", "3b", 0, 0, 0.5], ["O", "6c", 0, 0, 0.2275]], "relaxed_in": "r²SCAN", "starting_structure": "a measured one from the Crystallography Open Database"}, "values": {"net_doping_per_cm3": [1e+18, 1e+19, 1e+20, 1e+21], "seebeck_coefficient_microvolt_per_K": {"300 K": [806, 608, 411, 228], "600 K": [885, 687, 489, 292], "900 K": [921, 723, 524, 326]}, "seebeck_coefficient_with_scattering_by_density_of_states_microvolt_per_K": {"300 K": [666, 468, 274, 108], "600 K": [814, 616, 419, 231], "900 K": [894, 696, 498, 305]}, "seebeck_coefficient_by_axis_microvolt_per_K": {"a": {"300 K": [801, 603, 407, 224], "600 K": [885, 687, 489, 292], "900 K": [924, 726, 528, 330]}, "c": {"300 K": [820, 622, 426, 238], "600 K": [885, 686, 488, 290], "900 K": [910, 711, 513, 314]}}, "conductivity_over_relaxation_time_1e18_per_ohm_m_s": {"300 K": [0.01, 0.1, 1.0, 9.4], "600 K": [0.0064, 0.064, 0.64, 6.2], "900 K": [0.0049, 0.049, 0.49, 4.8]}, "conductivity_over_relaxation_time_by_axis_1e18_per_ohm_m_s": {"a": {"300 K": [0.012, 0.12, 1.2, 11], "600 K": [0.0073, 0.072, 0.72, 7.0], "900 K": [0.0056, 0.056, 0.56, 5.5]}, "c": {"300 K": [0.0074, 0.074, 0.73, 6.9], "600 K": [0.0048, 0.048, 0.48, 4.7], "900 K": [0.0036, 0.036, 0.36, 3.5]}}, "fermi_level_below_the_valence_band_top_eV": {"300 K": [-0.16, -0.1, -0.04, 0.02], "600 K": [-0.41, -0.29, -0.17, -0.05], "900 K": [-0.68, -0.5, -0.32, -0.14]}, "conductivity_mass_in_electron_masses": {"300 K": [2.7, 2.7, 2.7, 3.0], "600 K": [4.4, 4.4, 4.4, 4.6], "900 K": [5.7, 5.7, 5.7, 5.8]}, "seebeck_mass_in_electron_masses": {"300 K": [11, 11, 11, 12], "600 K": [10, 10, 10, 10], "900 K": [9.1, 9.1, 9.1, 9.0]}, "highest_power_factor_over_relaxation_time_1e10_W_per_m_K2_s": {"300 K": 49, "600 K": 53, "900 K": 51}, "doping_at_that_power_factor_per_cm3": {"300 K": 1e+21, "600 K": 1e+21, "900 K": 1e+21}, "seebeck_coefficient_at_that_power_factor_microvolt_per_K": {"300 K": 228, "600 K": 292, "900 K": 326}, "gap_of_these_bands_eV": 3.82}, "ground_state": {"method": "r²SCAN", "program": "our DFT code", "energy_above_hull_meV_per_atom": 0, "magnetic_order_without_4f_moments": "none"}, "notes_on_the_results": {"notes": ["The bands have a gap of 3.82 eV, against a gap of 3.87 eV without spin–orbit coupling. The 4f electrons of Nd are held in the core. That leaves out their moments, which would scatter the carriers, and their levels, which may lie in the gap and trap them.", "Within 0.3 eV of their top, the valence bands have maxima at Γ (one valley), at the zone-boundary point k = (0, 0.5, 1) (3 valleys), at a point near k = (0.29, 0, 1.02) (6 valleys, 0.04 eV lower), at a point near k = (0.26, 0.26, 0) (6 valleys, 0.04 eV lower) and further off at other points. Here k is in the reciprocal axes of the conventional cell. Valleys with a barrier of under 15 meV between them count as one.", "The highest power factor is sought among the dopings of 10¹⁷ to 10²¹ per cm³ that give the coefficient the carriers' own sign, and leave the Fermi level within 0.5 eV of the gap. At 300, 600 and 900 K it is still rising at one of those limits."]}, "run_times": {"this_property": ["VASP, r²SCAN single point, 2 runs (4 atoms): 19 s (64 k-points, light settings) and 40 s (256 k-points) on 4 vCPUs.", "VASP, r²SCAN single point with band energies (4 atoms, 196 k-points, bands at 129 k-points): 88 s on 4 vCPUs (AMD EPYC).", "VASP, r²SCAN+SOC single point with band energies, 3 runs (4 atoms, 196 k-points): from 2.1 min (bands at 39 k-points) to 6.3 min (bands at 139 k-points) on 16 vCPUs, summing to 11 min.", "BoltzTraP2, band interpolation and Boltzmann transport (4 atoms, 5 bands, 204 irreducible k-points): 6 s on 4 vCPUs (AMD EPYC).", "BoltzTraP2, band interpolation and search for valleys (4 atoms, 5 bands, 204 irreducible k-points): 4 s on 4 vCPUs (AMD EPYC).", "Together these used 3.0 vCPU-hours."]}}